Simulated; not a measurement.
{"formula": "Zr2AuSb3", "space_group": "P-4m2", "property": "Mössbauer parameters", "of": {"nucleus": "121Sb"}, "method": {"name": "r²SCAN", "program": "dft", "known_error": "In our tests its isomer shifts missed 16 measured ones by 0.5 mm/s on average, and its quadrupole couplings missed 83 measured ones of various elements, three of them Sb's, by 10% in the median."}, "notes": ["The parameters are for atoms at rest. Velocities are for the γ ray of 37.13 keV. The coupling is eQVzz, for the ground level's tabulated quadrupole moment Q of −543 mb (Stone, IAEA, INDC(NDS)-0833, 2021). A site's number counts its element's sites in the structure's order.", "The isomer shift is against InSb, from the density at the nucleus by a straight line that is fitted to the measured shifts of 16 sites. In our tests that line put InSb itself at +0.47 mm/s, and not at zero. How well it ranks similar crystals hasn't been tested.", "Spin–orbit coupling is left out, which can move the gradients at and beside Au and Sb. In our tests it moved some heavy elements' by next to nothing, and Bi's in Bi₂Se₃ by over half."], "values": {"sites": {"Sb1": {"isomer_shift_mm_per_s": 0.61, "quadrupole_coupling_mm_per_s": 10.73, "Vzz_1e21_V_per_m2": -24.5, "asymmetry": 0, "Vzz_axis": "along c"}, "Sb2": {"isomer_shift_mm_per_s": 0.46, "quadrupole_coupling_mm_per_s": -2.69, "Vzz_1e21_V_per_m2": 6.13, "asymmetry": 0.69, "Vzz_axis": "along c (towards a neighbouring Zr)"}}, "mean_isomer_shift_mm_per_s": 0.51}, "structure": {"cell": {"a": 4.005, "c": 8.648}, "sites": [["Zr", "2g", 0, 0.5, 0.2679], ["Au", "1a", 0, 0, 0], ["Sb", "1b", 0.5, 0.5, 0], ["Sb", "2g", 0, 0.5, 0.6236]], "relaxed_in": "r²SCAN", "starting_structure": "a calculated one, made by putting other elements into a structure from the Materials Project or the Crystallography Open Database and relaxing it with the learned potential PET-OMat"}, "ground_state": {"method": "r²SCAN", "program": "dft", "energy_above_hull_meV_per_atom": 21, "magnetic_order": "none"}, "notes_on_the_results": {"notes": ["By Löwdin's projections, Sb1's valence shell holds 1.64 s and 3.64 p electrons, of which the p orbital along the axis of Vzz holds 1.30 electrons, and the two across it 1.17 each on average; Sb2's valence shell holds 1.62 s and 3.63 p electrons, of which the p orbital along the axis of Vzz holds 1.19 electrons, and the two across it 1.22 each on average. These counts move charge from anions to cations, so they compare only between sites with like neighbours, and to about 0.03 electron. In our tests an imbalance of under 0.2 electron followed the gradient poorly. In a few test crystals an s electron was worth about −19 mm/s of shift, and a p electron +1."]}, "run_times": {"this_property": ["r²SCAN single point with electric field gradients (6 atoms, 2,800 k-points): 18 s on 16 vCPUs (AMD EPYC).", "r²SCAN single point with electric field gradients (6 atoms, 1,280 k-points): 30 s on 4 vCPUs (AMD EPYC).", "r²SCAN single point (6 atoms, 576 k-points): 23 s on 4 vCPUs (AMD EPYC).", "Together these used 8.3 vCPU-minutes."]}}